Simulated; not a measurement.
{"formula": "Sr3CuSb2O9", "space_group": "C2/m", "property": "magnetic ground state among collinear orders", "method": {"name": "r²SCAN", "program": "dft", "known_error": "On insulators without a U in our tests, it told rightly whether a magnet has a net moment or is an antiferromagnet in 124 of 135, missed measured ordered moments by 0.4 μB on average, and gave an order to 9 of 22 that really have none. Its competing phases and elements may have used any of our builds. Put on one zero, their energies agreed within 0.13 meV per atom in nine of ten, but about one magnetic run in fifty ended in another state."}, "notes": ["The moments are spins alone, and a site's is that within a sphere whose radius is about 0.4 of its atom's shortest bond.", "A label such as O3 counts that element's sites, in the structure's order.", "The values with spin–orbit coupling rest on a further run, with no atom moved and the spins started along c. All the others leave it out."], "caution": "Some of these results are doubtful; see the notes after them.", "values": {"magnetic_order": "antiferromagnetic", "kind_of_order_is_decided_in_this_method": true, "net_moment_μB_per_formula_unit": 0.0, "site_moments_μB": {"Cu": [0.69, -0.69], "O3": [0.05, -0.05]}, "with_spin_orbit": {"sizes_of_spin_moments_μB": {"Cu": 0.69}}, "without_it_on_the_same_k_points": {"sizes_of_spin_moments_μB": {"Cu": 0.69}}, "list_of_orders_from_another_structure_or_filling": [{"order": "parallel spins", "energy_meV_per_magnetic_atom": 0}, {"order": "spins opposed in none of the Cu–Cu pairs at 5.63 Å and all at 6.95 Å", "energy_meV_per_magnetic_atom": 2.4}, {"order": "spins opposed in 1/3 of the Cu–Cu pairs at 5.63 Å and all at 6.95 Å", "energy_meV_per_magnetic_atom": 46}, {"order": "spins opposed in 2/3 of the Cu–Cu pairs at 5.63 Å and all at 6.95 Å", "energy_meV_per_magnetic_atom": 92}, {"order": "the ground state's order (spins opposed in 2/3 of the Cu–Cu pairs at 5.63 Å and none at 6.95 Å)", "energy_meV_per_magnetic_atom": 95}]}, "structure": {"cell": {"a": 9.704, "b": 5.685, "c": 6.963, "beta": 92.55}, "sites": [["Sr", "2a", 0, 0, 0], ["Sr", "4i", 0.3362, 0, 0.346], ["Cu", "2c", 0, 0, 0.5], ["Sb", "4i", 0.326, 0, 0.8265], ["O", "2b", 0, 0.5, 0], ["O", "4e", 0.25, 0.25, 0], ["O", "4i", 0.1457, 0, 0.694], ["O", "8j", 0.1026, 0.2562, 0.3337]], "relaxed_in": "r²SCAN", "starting_structure": "a calculated one from the Alexandria database"}, "ground_state": {"method": "r²SCAN", "program": "dft", "energy_above_hull_meV_per_atom": 53}, "notes_on_the_results": {"notes": ["By their coarse meshes of k-points, the list's energies can be several meV off.", "The runs in the list of orders had another structure, spin state or filling of the orbitals than the ground state, so their energies don't measure the coupling of its spins.", "In a separate calculation of its elastic constants at 0 K, a strain lowered the structure's energy, so it came out mechanically unstable. These values are for it undistorted.", "The crystal's relaxation began in space group P-3m1 with 15 atoms in the primitive cell, and didn't keep that symmetry.", "Spins are opposed in all of the Cu–Cu pairs at 5.62 Å and in none at 5.69 Å. The spins form alternating (100) layers, 4.8 Å apart.", "This is the lowest state found from six collinear starts. The list's distances and energies, per Cu, are from rougher runs with fewer k-points, on the structure to which parallel spins first relaxed. With the two compared states relaxed and with the full k-points, this state lies 13.3 meV per Cu below parallel spins. The list leaves out the state without moments, which lies at +271.", "This order ends lower than in the list, after a relaxation that strains the crystal by up to 2.5% and shifts atoms by up to 0.26 Å.", "Parallel spins gain 54 meV per Cu by a distortion that changes the crystal's symmetry, to which an opposed order led, and the comparison allows for that.", "Without a U, the gap in r²SCAN of a compound with moments on an open d shell can be several times too narrow."]}}